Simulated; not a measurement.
{"material": "A free film of polar orthorhombic (Pca2₁) HfO2 with (001) faces, 6 layers of cations thick, at its crystal's own lattice, with 1 × (O replaced by N on the polarisation's positive face and H⁺ added on its negative one) in the cell", "series": ["A free film of polar orthorhombic (Pca2₁) HfO2 with (001) faces, 6 layers of cations thick, at its crystal's own lattice. What changes is what cancels the polarisation's bound charge.", "A free film of a compound in the phase polar orthorhombic (Pca2₁) with (001) faces, 6 layers of cations thick, at its crystal's own lattice, with 1 × (O replaced by N on the polarisation's positive face and H⁺ added on its negative one) in the cell. What changes is the compound."], "method": "Plane-wave PAW DFT in VASP 6.6.1, with static nuclei and a 600 eV cutoff, on a neutral periodic film of Hf12O23HN with 14 Å of vacuum and a dipole correction. It was cut from the crystal's r²SCAN+rVV10 structure (indexed on a cell of 5.225, 5.015 and 5.038 Å at 90.0°, 90.0° and 90.0°), with a face of 5.015 × 5.225 Å at 90.0°. Energies are on a 2×2 k-mesh that is shifted off Γ. Levels are on a 2×2 one with Γ, which can miss a band's edge, and so are HSE06's energies, as differences from r²SCAN+rVV10's. One-shot HSE06 is HSE06's energy and levels on r²SCAN+rVV10's orbitals, without self-consistency. There is no vibrational energy, substrate or electrode. The learned potential PET-MAD, with an electrostatic term of ours, relaxed 933 arrangements of a face on 1 cut of the crystal, with the inside held, and then 44 whole films. It also relaxed 4 starts made from the forms that like films take at another thickness or strain, in a smaller cell or in a like compound. With steps from PET-MAD, r²SCAN+rVV10 relaxed 6 structures, and this is the lowest that keeps the phase. The others ended +0.01, +0.04, +0.04, +0.06 and +0.15 eV from it. No larger cell was searched, and no other phase unless this film or a like one fell into it. Every atom was free, with no symmetry. The other functionals' values are single points on that structure and on its crystal's. By our own marks, a film keeps its phase if at most a twentieth of its middle layers' bonds break, as few are new, and as vectors they lie within 0.35 Å of the crystal's on average. A bond that moves by over 1.2 Å counts as broken.", "known_errors": ["We have no measured energy for this sort of ending.", "The crystals' ionisation energies in HSE06, one-shot or self-consistent, against 9 from photoemission on oxides and GaN: 7% off on average (our mark is 10%), and 3 are too large in size; the changes between them are 71% off (mark 50%), and 24 of 27 go the right way. This missed our marks.", "A search with twice the effort, from another seed, found a lower form, by over 0.02 J/m², in 3 of 34 films with an ending or moved ions that keep their phase. The largest gain was 0.09 J/m², or 8% of their mean surface energy.", "The records give the forms so found, but a film with no such start may have missed as much.", "With hydrogen on the faces, the levels depend on which of several nearly tied arrangements is lowest. In 33 of our first 94 watered films with several forms, those within 0.1 eV of each other differed by over 0.5 eV in the vacuum's step, and by up to 1.9 eV, or 30% of an ionisation energy.", "In PBEsol, Quantum ESPRESSO's energies for each area differ from VASP's by 1.1% on average, in 82 of our bare films.", "On average over the 348 of our bare HfO2 films that had both, one-shot HSE06 differs from self-consistent HSE06 by 0.3% in the energy for each area, +0.05 eV (+0.6%) in the ionisation energy and +0.13 eV (+2.5%) in the gap.", "Another code, our DFT code, with its own PAW files, puts the polar, antipolar and tetragonal crystals' r²SCAN+rVV10 energies over the monoclinic's within 2.1 meV per cation of VASP's, and within 3.5%."], "doubts": ["Some of these results are doubtful; see the notes after them."], "thickness_at_the_crystal's_density_nm": 1.51, "r²SCAN+rVV10_phase": "Of the 42 bonds that its middle has as cut, it has broken 0, and it has made 0 new. As vectors they lie 0.08 Å from the crystal's. The coordination there is 6.8. So it keeps its phase.", "energies": {"about": "The film's energy over that of its crystal and the gases, for the area of its two faces, so it's their mean. The cell takes up 1 NH3 and gives off 1 H2O, as free molecules at 0 K.", "surface_energy_J_per_m2": {"r²SCAN+rVV10": 2.779, "r²SCAN": 2.534, "PBEsol": 2.324, "LDA": 2.55, "one-shot HSE06": 2.333, "HSE06": 2.326, "spread_as_percent_of_the_main_value": 16}, "the_compound's_usual_phase": "monoclinic (P2₁/c)", "the_film's_energy_over_that_phase's_crystal_and_the_gases_meV_per_cation": {"r²SCAN+rVV10": 802.2, "r²SCAN": 752.3, "PBEsol": 693.4, "LDA": 743.6, "one-shot HSE06": 707.7, "HSE06": 706.5}, "its_own_crystal's_part_of_that_meV_per_cation": {"r²SCAN+rVV10": 44.8, "r²SCAN": 61.7, "PBEsol": 60.0, "LDA": 48.6, "one-shot HSE06": 71.9, "HSE06": 72.4}, "energy_of_the_change_from_the_bare_film_eV": {"for": "each pair of charges", "r²SCAN+rVV10": 2.905, "r²SCAN": 3.154, "PBEsol": 2.703, "LDA": 2.416, "one-shot HSE06": 3.108, "HSE06": 3.108, "methods_agree_on_the_sign": "yes"}}, "r²SCAN+rVV10_stress": {"about": "The film's stress beyond its crystal's, as the mean of its two faces. It's positive where a face would shrink, and x is along the cell's first axis.", "surface_stress_N_per_m": {"xx": -0.08, "yy": -2.15, "xy": 0.72}}, "r²SCAN+rVV10_polarisation": {"the_crystal's_bound_charge_by_formal_charges": "0.91 e on each face of the cell (56 μC/cm²), positive on the bottom", "opposite_charge_of_the_moved_ions_e": 1, "cations'_mean_shift_against_the_anions_along_x_y_and_the_normal_A": {"in_the_crystal": [0.0, 0.0, -0.287], "in_the_film's_middle": [0.002, -0.003, -0.315]}, "about_that_shift": "The film's is the crystal's, plus the mean change in each middle cation's offset from the centre of the 8 anions that are its nearest in the unstrained crystal.", "that_shift_in_the_middle_along_the_crystal's_as_percent_of_it": 110}, "levels_eV": {"the_top's_vacuum_over_the_bottom's": {"r²SCAN+rVV10": -0.54, "r²SCAN": -0.55, "PBEsol": -0.53, "LDA": -0.54, "HSE06": -0.64}, "about_the_edges": "Against the vacuum beside each face. The film's own edges are its last filled and first empty levels, wherever in the film they lie. The crystal's edges are those of the bulk, placed by the mean potential at the middle layers' cations, so they leave out surface states and confinement.", "the_film's_own_edges": {"r²SCAN+rVV10": {"top": {"ionisation_energy": 6.41, "electron_affinity": 2.69}, "bottom": {"ionisation_energy": 6.97, "electron_affinity": 3.26}, "gap": 3.72}, "one-shot HSE06": {"top": {"ionisation_energy": 7.08, "electron_affinity": 2.28}, "bottom": {"ionisation_energy": 7.64, "electron_affinity": 2.85}, "gap": 4.8}, "HSE06": {"top": {"ionisation_energy": 7.0, "electron_affinity": 2.26}, "bottom": {"ionisation_energy": 7.64, "electron_affinity": 2.9}, "gap": 4.74}}, "the_crystal's_edges": {"r²SCAN+rVV10": {"top": {"ionisation_energy": 6.87, "electron_affinity": 1.86}, "bottom": {"ionisation_energy": 7.43, "electron_affinity": 2.43}, "gap": 5.01}, "one-shot HSE06": {"top": {"ionisation_energy": 7.63, "electron_affinity": 1.35}, "bottom": {"ionisation_energy": 8.19, "electron_affinity": 1.92}, "gap": 6.27}, "HSE06": {"top": {"ionisation_energy": 7.56, "electron_affinity": 1.38}, "bottom": {"ionisation_energy": 8.2, "electron_affinity": 2.02}, "gap": 6.18}}}, "r²SCAN+rVV10_structure": {"about": "Coordinations are Hoppe's effective ones, with their weighted bond lengths. An anion's charge is Bader's, with its hydrogens'. A face's anions are those down to 1.2 Å under its outer layer of cations.", "space_group_within_0.05_A": "P1", "its_cut_leaves_two_like_faces": false, "the_crystal": {"coordination": 6.8, "bond_A": 2.131, "bader_charge_e": 2.66, "anions": ["4 O on 3 cations at 2.10 Å, -1.32 e", "4 O on 4 cations at 2.17 Å, -1.34 e"]}, "layers_of_cations_from_the_top": {"coordination": [5.8, 6.7, 6.8, 6.7, 6.7, 4.8], "bond_A": [2.095, 2.132, 2.132, 2.132, 2.128, 2.043], "bader_charge_e": [2.62, 2.66, 2.66, 2.66, 2.59, 2.49]}, "spacings_between_them_A": [2.486, 2.53, 2.494, 2.543, 2.229], "their_changes_from_the_crystal's_percent": [-1.3, 0.4, -1.0, 1.0, -11.5], "each_face's_anions_and_any_foreign_ones_inside": {"top": ["1 O on 2 cations at 2.00 Å, -1.25 e", "2 O on 3 cations at 2.16 Å, -1.35 e", "1 OH on 2 cations at 2.16 Å, -0.68 e"], "bottom": ["2 O on 2 cations at 1.97 Å, -1.25 e", "2 O on 4 cations at 2.20 Å, -1.37 e"], "inside": ["1 N on 4 cations at 2.13 Å, -1.64 e"]}, "cell_A": [[5.015, 0.0, 0.0], [0.0, 5.225, 0.0], [0.0, 0.0, 29.3]], "fractional_positions": {"H": "0.5634 0.4016 0.7616", "O": "0.4795 0.2838 0.7407; 0.5120 0.7745 0.7358; 0.9257 0.3695 0.6771; 0.0587 0.8669 0.6755; 0.4508 0.2365 0.6538; 0.5356 0.7411 0.6506; 0.0761 0.6272 0.5886; 0.9194 0.1274 0.5883; 0.4562 0.2627 0.5682; 0.5409 0.7623 0.5670; 0.0781 0.8742 0.5041; 0.9220 0.3730 0.5028; 0.4550 0.2391 0.4820; 0.5425 0.7381 0.4809; 0.0815 0.6259 0.4192; 0.9099 0.1181 0.4190; 0.4445 0.2579 0.3959; 0.5419 0.7611 0.3940; 0.9286 0.3613 0.3400; 0.4474 0.2808 0.3063; 0.5158 0.7750 0.3038; 0.8868 0.1959 0.2527; 0.0749 0.6913 0.2384", "Hf": "0.7002 0.0195 0.6962; 0.2903 0.5431 0.6948; 0.7409 0.4620 0.6116; 0.2610 0.9677 0.6097; 0.2710 0.5333 0.5244; 0.7275 0.0324 0.5242; 0.2595 0.9683 0.4396; 0.7345 0.4617 0.4387; 0.2775 0.5477 0.3539; 0.7031 0.0419 0.3508; 0.8124 0.5342 0.2806; 0.1963 0.9947 0.2720", "N": "0.0228 0.8332 0.3265"}}, "notes_on_the_results": {"doubts": ["The bare film leaves this phase, so the energy of the change from it includes that, and is only rough. "]}, "run_times": ["a crystal's r²SCAN+rVV10 relaxation in VASP, with steps from PET-MAD (12 atoms): 430 s on 8 vCPUs (AMD EPYC).", "a search of the faces with the learned potential PET-MAD, 5 runs (36 to 37 atoms): 260 to 597 s each on 16 vCPUs (AMD EPYC, Intel Xeon).", "a film's r²SCAN+rVV10 relaxation in VASP, with steps from PET-MAD, 16 runs (36 to 37 atoms): 410 to 2,202 s each on 16 vCPUs (AMD EPYC, Intel Xeon).", "relaxations with the learned potential PET-MAD, 4 runs (36 to 37 atoms): 21 to 85 s each on 8 vCPUs (AMD EPYC, Intel Xeon).", "a film's single points in VASP, in r²SCAN+rVV10, r²SCAN, PBEsol and the LDA, with Bader's charges by critic2, 2 runs (36 to 37 atoms): 473 to 592 s each on 16 vCPUs (AMD EPYC, Intel Xeon).", "a film's one-shot HSE06 single point in VASP, after one in r²SCAN+rVV10, 2 runs (36 to 37 atoms): 302 s each on 16 vCPUs (AMD EPYC).", "a film's HSE06 single point in VASP, after one in r²SCAN+rVV10, 2 runs (36 to 37 atoms): 1,267 to 1,749 s each on 32 vCPUs (AMD EPYC).", "a crystal's single points in VASP, in r²SCAN+rVV10, r²SCAN, PBEsol and the LDA, with Bader's charges by critic2, 2 runs (12 atoms): 144 to 257 s each on 8 vCPUs (AMD EPYC).", "a crystal's one-shot HSE06 single point in VASP, after one in r²SCAN+rVV10, 3 runs (12 atoms): 109 to 135 s each on 8 vCPUs (AMD EPYC).", "a crystal's HSE06 single point in VASP, after one in r²SCAN+rVV10 (12 atoms): 427 s on 16 vCPUs (AMD EPYC).", "a crystal's HSE06 single point in VASP, after one in r²SCAN+rVV10, 2 runs (12 atoms): 583 to 599 s each on 32 vCPUs (AMD EPYC).", "a crystal's r²SCAN+rVV10 relaxation in VASP, with steps from PET-MAD (12 atoms): 473 s on 16 vCPUs (AMD EPYC).", "a crystal's single points in VASP, in r²SCAN+rVV10, r²SCAN, PBEsol and the LDA, with Bader's charges by critic2 (12 atoms): 176 s on 16 vCPUs (AMD EPYC).", "a film's relaxation in VASP, with steps from PET-MAD, with no result: 3,354 s on 16 vCPUs (Intel Xeon).", "a molecule's r²SCAN+rVV10 relaxation in VASP, and its single points in the other functionals, 2 runs (3 to 4 atoms): 344 to 457 s each on 16 vCPUs (AMD EPYC, Intel Xeon)."]}